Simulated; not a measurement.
{"formula": "PrMn2O5", "space_group": "Pbam", "property": "electronic permittivity and Born charges", "method": {"name": "HSE06 perturbation theory, with the ions held, on the structure from r²SCAN+U (U = 1.7 eV on Mn), in its magnetic order and averaged over that order's domains", "program": "our DFT code", "known_error": "In our tests of HSE06 on 15 magnetic insulators, beside four in which it gave no value or didn't finish, the electronic permittivity was typically 6% from the measured one, and no crystal's mean error was much over 10%, except in two compounds of Eu, whose values were 20 and 51% too high, but no tested crystal had 4f in the core."}, "notes": ["The indices and the reflectance, at normal incidence, hold well below the gap and above the vibrations, and the polarisability is by Clausius and Mossotti's relation. A single permittivity is a mean over directions, and the single index and the reflectance follow from the mean electronic permittivity. The principal indices are listed lowest first, and the birefringence is their spread.", "Tensors have x along a and y in the plane of a and b, and a Born tensor is that of the atom at its site's listed position, with a row for each direction of the field. An element's sites are numbered in the structure's order.", "The structure's stability wasn't tested in HSE06.", "The remaining notes are on the crystal's structure and ground state.", "Pr is calculated as trivalent, with its 4f electrons held in the core, so their moment and levels are left out. Its PAW file is pslibrary's, regenerated with an added f projector that was set by agreement with VASP.", "Pr's filled 4f level can really lie above the anions' bands, and narrow the gap greatly.", "In our tests on oxides, the gap in r²SCAN with a U missed measured ones by 0.5 eV on average, and was about as often too wide as too narrow.", "r²SCAN+U can choose the wrong magnetic order, or give one to a crystal that really has none."], "caution": "Some of these results are doubtful; see the notes after them.", "values": {"electronic_permittivity": 5.27, "refractive_index": 2.3, "principal_refractive_indices": [2.095, 2.377, 2.4], "birefringence": 0.305, "reflectance_below_the_gap": 0.154, "electronic_polarisability_Å3_per_formula_unit": 13.3, "electronic_permittivity_tensor": [[4.39, 0, 0], [0, 5.65, 0], [0, 0, 5.76]], "born_charges_e": [{"site": "Pr", "mean": 4.13, "tensor": [[4.4, 0.65, 0], [0.38, 4.0, 0], [0, 0, 3.99]]}, {"site": "Mn1", "mean": 4.14, "tensor": [[2.37, -0.45, 0], [-0.66, 4.19, 0], [0, 0, 5.87]]}, {"site": "Mn2", "mean": 3.29, "tensor": [[2.39, 0.1, 0], [0.44, 4.34, 0], [0, 0, 3.14]]}, {"site": "O1", "mean": -2.39, "tensor": [[-1.61, -0.07, 0], [-0.25, -2.98, 0], [0, 0, -2.58]]}, {"site": "O2", "mean": -2.48, "tensor": [[-1.86, -0.13, 0], [-0.02, -2.14, 0], [0, 0, -3.44]]}, {"site": "O3", "mean": -2.13, "tensor": [[-2.21, -0.66, 0], [-0.68, -1.16, 0], [0, 0, -3.02]]}, {"site": "O4", "mean": -2.28, "tensor": [[-1.74, 0.33, 0.05], [0.39, -3.12, 0.68], [0.2, 0.47, -1.98]]}]}, "structure": {"cell": {"a": 7.588, "b": 8.686, "c": 5.739}, "sites": [["Pr", "4g", 0.1427, 0.3273, 0], ["Mn", "4e", 0, 0, 0.2584], ["Mn", "4h", 0.0889, 0.6489, 0.5], ["O", "4f", 0, 0.5, 0.2796], ["O", "4g", 0.1549, 0.0505, 0], ["O", "4h", 0.1513, 0.0617, 0.5], ["O", "8i", 0.0961, 0.7944, 0.251]], "relaxed_in": "r²SCAN+U (U = 1.7 eV on Mn)", "starting_structure": "a measured one from the Crystallography Open Database"}, "ground_state": {"method": "r²SCAN+U", "program": "our DFT code", "energy_above_hull_meV_per_atom": 0, "magnetic_order_without_4f_moments": "antiferromagnetic"}, "notes_on_the_results": {"notes": ["The field's k-mesh was a little too coarse. So HSE06's response is corrected by half of the change that PBEsol+U shows from that mesh to a converged one, since HSE06's electronic permittivity changed by about that share in our tests. Uncorrected, the mean electronic permittivity is 5.25."]}, "run_times": {"this_property": ["Our DFT code, HSE06 single point (64 atoms, 9 k-points, spin-polarised): 27 min on 16 vCPUs (Intel Xeon).", "Our DFT code, HSE06 DFPT permittivity and Born charges with their ground state (64 atoms, 9 k-points, spin-polarised): 3.0 h on 32 vCPUs (Intel Xeon).", "Our DFT code, PBEsol+U single point, 2 runs (64 atoms, 12 k-points, spin-polarised): 6.4 to 7.8 min each on 4 vCPUs (Intel Xeon).", "Our DFT code, PBEsol+U single point (64 atoms, 60 k-points, spin-polarised): 3.0 min on 16 vCPUs (AMD EPYC).", "Our DFT code, PBEsol+U search for the lowest filling of the orbitals (64 atoms, 6 k-points, spin-polarised, light settings): 99 s on 4 vCPUs (AMD EPYC).", "Our DFT code, PBEsol+U single point with band energies, 3 runs (64 atoms, 60 k-points, spin-polarised): from 3.3 min (bands at 6 k-points) to 7.2 min (bands at 34 k-points) on 16 vCPUs (AMD EPYC), summing to 15 min.", "Our DFT code, PBEsol+U DFPT permittivity and Born charges with their ground state (64 atoms, 9 k-points, spin-polarised): 16 min on 16 vCPUs (AMD EPYC).", "Our DFT code, PBEsol+U DFPT permittivity and Born charges with their ground state (64 atoms, 24 k-points, 96-point k-mesh for the field's response in a reduced basis, spin-polarised): 57 min on 32 vCPUs (Intel Xeon).", "Together these used 145 vCPU-hours."]}}